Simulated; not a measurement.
{"formula": "CeRhAs", "space_group": "Pnma", "property": "magnetic ground state among collinear orders", "method": {"name": "r²SCAN", "program": "dft", "known_error": "On compounds of Ce, Yb and the actinides in our tests, it told rightly whether a magnet has a net moment or is an antiferromagnet in 29 of 41, and gave moments to 30 of 43 that have no magnetic order."}, "notes": ["The moments are spins alone, and a site's is that within a sphere whose radius is about 0.4 of its atom's shortest bond.", "r²SCAN leaves the 4f electron of trivalent Ce at the Fermi level, which can make an insulator a metal. A partly filled 4f shell has several states in r²SCAN, and a calculation can end in one that is up to 0.1 eV per atom above the lowest.", "In our tests on intermetallic compounds and pnictides of trivalent Ce, HSE06 closed so narrow a gap in about half, and widened it in most others. So the gap in r²SCAN can be too wide as well as too narrow, and the crystal may be a metal.", "The moment on Ce is the spin alone, without the orbital moment, which opposes the spin and is usually larger."], "caution": "Some of these results are doubtful; see the notes after them.", "values": {"magnetic_order": "antiferromagnetic", "kind_of_order_is_decided_in_this_method": true, "net_moment_μB_per_formula_unit": 0.0, "site_moments_μB": {"Ce": [0.37, -0.37]}, "list_of_orders": [{"order": "the ground state's order (spins opposed in all of the Ce–Ce pairs at 3.84 Å, half at 3.95 Å and all at 7.12 Å)", "energy_meV_per_magnetic_atom": -2.8}, {"order": "spins opposed in half of the Ce–Ce pairs at 3.84 Å, half at 3.95 Å and all at 7.12 Å", "energy_meV_per_magnetic_atom": -2.5}, {"order": "spins opposed in none of the Ce–Ce pairs at 3.84 Å, half at 3.95 Å and all at 7.12 Å", "energy_meV_per_magnetic_atom": -2.2}, {"order": "spins opposed in none of the Ce–Ce pairs at 3.84 Å, all at 3.95 Å and none at 7.12 Å", "energy_meV_per_magnetic_atom": -1.7}, {"order": "no moments", "energy_meV_per_magnetic_atom": 0}]}, "structure": {"cell": {"a": 7.688, "b": 4.431, "c": 7.137}, "sites": [["Ce", "4c", -0.0091, 0.25, 0.2314], ["Rh", "4c", 0.2551, 0.25, 0.557], ["As", "4c", 0.2792, 0.25, 0.9053]], "relaxed_in": "r²SCAN", "starting_structure": "a measured one from the Crystallography Open Database"}, "measured": ["Measurements find no magnetic order among its Ce atoms (quoted by Shimada et al., Physica B Condensed Matter, 2003)."], "ground_state": {"method": "r²SCAN", "program": "dft", "energy_above_hull_meV_per_atom": 0}, "notes_on_the_results": {"notes": ["By their coarse meshes of k-points, the list's energies can be several meV off.", "Spins are opposed in all of the Ce–Ce pairs at 3.85 Å and in half at 3.98 Å.", "This is the lowest state found from 16 collinear starts. The list's distances and energies, per Ce, are from rougher runs with fewer k-points, on the structure relaxed from parallel spins. With the two compared states relaxed and with the full k-points, this state lies 3.7 meV per Ce below the state without moments. The list leaves out further states, from −1.3 up."]}}